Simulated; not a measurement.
{"formula": "Sc5Sn3", "space_group": "P6_3/mcm", "property": "Bader charges", "method": {"name": "r²SCAN, with Bader's analysis of the density", "program": "our DFT code", "known_error": "In our tests on over 100 crystals, our DFT code's and VASP's mean charges of an element differed by 0.01 e in the median, and by about 0.3 e at most, in perchlorates, where our DFT code's match a calculation with all the electrons."}, "notes": ["Sites are numbered by element in the order of the structure's list, and are given only where an element's atoms differ by 0.05 e or more.", "A Bader charge is not an oxidation state: in a salt it's usually smaller, and in an alloy it also counts how the atoms share the space.", "Our own script averages the atoms' charges, and gives any maximum of the density on a bond between two like atoms of a non-metal or metalloid to those atoms.", "Electrons between the atoms, as in an electride, count as an atom's unless the density has a maximum there.", "The values leave out spin–orbit coupling."], "structure": {"cell": {"a": 8.424, "c": 6.094}, "sites": [["Sc", "4d", "1/3", "2/3", 0], ["Sc", "6g", 0.2372, 0, 0.25], ["Sn", "6g", 0.606, 0, 0.25]], "relaxed_in": "r²SCAN", "starting_structure": "a measured one from the Crystallography Open Database"}, "values": {"mean_charges_e": {"Sc": 1.31, "Sn": -2.18}, "charges_of_unlike_sites_e": {"Sc1": 1.39, "Sc2": 1.25}, "mean_basin_volumes_Å3": {"Sc": 14.6, "Sn": 38.1}}, "ground_state": {"method": "r²SCAN", "program": "our DFT code", "energy_above_hull_meV_per_atom": 0, "magnetic_order": "none"}, "run_times": {"this_property": ["Our DFT code, r²SCAN single point with Bader charges (16 atoms, 288 k-points): 36 s on 4 vCPUs (AMD EPYC)."]}}